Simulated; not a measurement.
{"formula": "Ba2LaBiO6", "space_group": "R-3", "property": "electric field gradients and quadrupole couplings", "method": {"name": "r²SCAN", "program": "dft", "known_error": "In our tests on 74 crystals, 83 quadrupole couplings of various elements lay typically 10% from the measured ones, and within 25% four times in five, though small ones can be far off."}, "notes": ["The gradients are for atoms at rest. Vzz is the tensor's principal value of largest size. A coupling is the size of eQVzz/h, for the isotope's tabulated quadrupole moment Q (Stone, IAEA, INDC(NDS)-0833, 2021, and for Bi arXiv:2503.19488). The gradients are calculated with harder PAW data than usual, which can change the gradients at elements other than Bi by about a tenth.", "Spin–orbit coupling is left out, which can move the gradients at and beside Bi. In our tests it moved some heavy elements' by next to nothing, and Bi's in Bi₂Se₃ by over half.", "The remaining notes are on the crystal's structure and ground state.", "The gap in r²SCAN is typically 20 to 30% too narrow, by our tests."], "structure": {"cell": {"a": 6.264, "c": 15.058}, "sites": [["Ba", "6c", 0, 0, 0.2532], ["La", "3a", 0, 0, 0], ["Bi", "3b", 0, 0, 0.5], ["O", "18f", 0.0236, 0.4466, 0.2471]], "relaxed_in": "r²SCAN", "starting_structure": "a guess, made by putting other elements into another crystal's structure, and relaxing or resizing it with learned potentials"}, "values": {"sites": {"Ba": {"Vzz_1e21_V_per_m2": 6.78, "asymmetry": 0.0, "isotope": "137Ba", "quadrupole_coupling_size_MHz": 38.7, "highest_NQR_line_MHz": 19.4}, "La": {"Vzz_1e21_V_per_m2": 5.61, "asymmetry": 0.0, "isotope": "139La", "quadrupole_coupling_size_MHz": 28.0, "highest_NQR_line_MHz": 5.99}, "Bi": {"Vzz_1e21_V_per_m2": 0.61, "asymmetry": 0.0, "Vzz_axis": "along c", "isotope": "209Bi", "quadrupole_coupling_size_MHz": 6.19, "highest_NQR_line_MHz": 1.03}, "O": {"Vzz_1e21_V_per_m2": 7.7, "asymmetry": 0.2, "isotope": "17O", "quadrupole_coupling_size_MHz": 4.77, "highest_NQR_line_MHz": 1.42}}}, "ground_state": {"method": "r²SCAN", "program": "dft", "energy_above_hull_meV_per_atom": 0, "magnetic_order": "none"}, "notes_on_the_results": {"notes": ["By Löwdin's projections, Bi's p orbital along the axis of Vzz holds 0.58 electrons, and the two across it 0.57 each on average. These counts move charge from anions to cations, so they compare only between sites with like neighbours, and to about 0.03 electron. In our tests an imbalance of under 0.2 electron followed the gradient poorly."]}, "run_times": {"this_property": ["r²SCAN single point with electric field gradients (10 atoms, 6×6×6 k-mesh, 800 eV cutoff): 28 s on 4 vCPUs (AMD EPYC).", "r²SCAN single point (10 atoms, 6×6×6 k-mesh): 13 s on 4 vCPUs (AMD EPYC).", "Together these used 2.7 vCPU-minutes."]}}